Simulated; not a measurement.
{"formula": "GaS", "space_group": "P6_3/mmc", "property": "the elastic constants, and the bulk, shear and Young's moduli, in a hybrid", "method": {"name": "small strains in a hybrid, starting from the crystal as relaxed in r²SCAN0", "program": "dft", "run_in": "r²SCAN0", "as_run": ["The DFT code strained the relaxed crystal in r²SCAN0. Its stresses are corrected for a coarse k-mesh by runs of r²SCAN."], "by_quantity": ["bulk modulus: r²SCAN0, Hill's mean"], "in_general": "The crystal is strained slightly along each independent direction, in the hybrid that relaxed it and its own magnetic order. Each cell's atoms are relaxed on a coarse k-mesh, and r²SCAN's change of stress on a fine one corrects for that, except in a magnetic or correlated insulator, or where a strain nearly closes r²SCAN's gap. The moduli are Hill's means at 0 K. The DFT code relaxes the crystal and each strained cell's atoms, and gives the stresses. Our own scripts combine them and fit the constants."}, "notes": ["The DFT code strained the relaxed crystal in r²SCAN0. Its stresses are corrected for a coarse k-mesh by runs of r²SCAN."], "caution": "Some of these results are doubtful; see the notes after them.", "values": {"bulk_modulus_in_GPa": 26, "shear_modulus_in_GPa": 17, "Young's_modulus_in_GPa": 43}, "structure": {"cell": {"a": 3.582, "c": 16.121}, "sites": [["Ga", "4f", "1/3", "2/3", 0.1742], ["S", "4f", "1/3", "2/3", 0.6088]], "relaxed_in": "r²SCAN0", "starting_structure": "a measured one from the Crystallography Open Database"}, "notes_on_the_results": {"notes": ["Elastic constants in GPa (atoms relaxed under strains of about 1%, x along a and y in the plane of a and b): C₁₁ = 124, C₁₂ = 31.3, C₁₃ = 4.7, C₃₃ = 16.0, C₄₄ = 4.7.", "A polycrystal, by Hill's mean: bulk modulus 26.5 GPa, shear modulus 17.5 GPa, Young's modulus 43.0 GPa, Poisson's ratio 0.23. The crystal is so anisotropic that the mean is only a rough guide, since Reuss's and Voigt's bounds put the bulk modulus between 14.5 and 38.5 GPa and the shear modulus between 8.9 and 26.1 GPa.", "Held at the hybrid's lattice and not its own, and with its atoms relaxed, r²SCAN gives a bulk modulus of 26.8 GPa and a shear modulus of 17.2 GPa."]}, "run_times": {"this_calculation": ["r²SCAN relaxation in a fixed cell for the elastic constants, 3 runs (8 atoms, 128 k-points): from 12 s (3 steps) to 13 s (4 steps) on 4 vCPUs (AMD EPYC), summing to 37 s.", "r²SCAN relaxation in a fixed cell for the elastic constants, 2 runs (8 atoms, 128 k-points): 18 s (6 steps) and 22 s (4 steps) on 16 vCPUs.", "r²SCAN0 relaxation in a fixed cell for the elastic constants, 4 runs (8 atoms, 54 k-points): from 27 s (1 step) to 1.7 min (2 steps) on 16 vCPUs, summing to 4.2 min.", "r²SCAN single point for the elastic constants, 8 runs (8 atoms): from 3 s (54 k-points) to 6 s (128 k-points) on 4 vCPUs (AMD EPYC), summing to 31 s.", "Together these used 82 vCPU-minutes."]}}